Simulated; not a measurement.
{"title": "A matched pair for the selective deposition of HfO₂: Hf(NMe₂)₄, with BuPO₃H₂ as the inhibitor, on W(110) and on ZrO₂", "precursor": "Hf(NMe₂)₄ [tetrakis(dimethylamido)hafnium]", "inhibitor": "BuPO₃H₂ [butylphosphonic acid]", "co-reactant": "H₂O [water]", "series": ["Selective deposition: Hf(NMe₂)₄ [tetrakis(dimethylamido)hafnium], after each inhibitor, on two surfaces. The first is bare W(110), and the second is hydroxylated monoclinic ZrO₂(-111), with 4.5 bridging OH per nm²", "Selective deposition: Hf(NMe₂)₄ [tetrakis(dimethylamido)hafnium], after BuPO₃H₂ [butylphosphonic acid], on two surfaces. The first is bare W(110), and the second is each member in turn"], "method": "Plane-wave PAW DFT, on periodic slabs. Learned potentials quenched any glass and proposed the poses and paths, and r²SCAN+rVV10 refined the lowest, so it gives the structures, bond lengths and charges. The other functionals' energies are single points on those structures, with hybrids only where the slab has a gap. A lower pose or path may exist, and only a few sorts of first reaction were searched. On a layer those were up to three sorts at what is left of the surface, and one attack on the inhibitor.", "known_errors": "Such calculations failed our test of whether they predict a measured selectivity. A kinetic rule, which we fixed beforehand, turned their energies into a call of growth on one surface, on the other, or with no selectivity. It was right for 22 of 50 published cases (44%), where always saying “no selectivity” is right for 25. Of the 25 selective cases it got 6 and had 3 backwards, and it called 9 of the other 25 selective. Where all the functionals agreed it was right for 19 of 38. On 24 further cases it got 11, as does that same guess. This tests the slabs, the energies and that rule together, and says nothing of any one energy's accuracy. The simpler comparisons of rates that are given here weren't tested themselves, and neither they nor the methods' agreement should be read as a forecast of whether or where a film grows. Each surface is one small, ideal patch, which is taken to stay as it is. A rate is that of the most reactive site that was found, however scarce, so a face with few such sites can seem as reactive as one with many. Steps, grain boundaries, dirt, later reactions, the precursor's decomposition in the gas and the growth of nuclei are left out, so a ratio of first steps' rates isn't a film's selectivity. This method's transition states missed our check against measurements: r²SCAN+rVV10 put 18 of 19, mostly of small molecules on silicon and metals, lower against the gas than experiments do, and was off by 0.38 eV on average (76% of their mean size, or 3.7 decades in a rate at 250 °C), and rev-vdW-DF2 by 0.30 eV (59%). A second check judged r²SCAN+rVV10's mean errors by pass marks that we fixed beforehand. Its measurements are mostly of small molecules, and its desorptions mostly of weakly bound ones, near 200 K. The 55 free-energy barriers to desorption from metals were 22% off, mostly too high, which passes, but is no better than guessing one value for all (rev-vdW-DF2 was 30% off, mostly too low, and misses). Without Au and Ag r²SCAN+rVV10's error is 32%, which would miss. The 31 on bare oxides and graphite were 18% off, which passes (rev-vdW-DF2 was 29% off, and misses). The 20 prefactors of desorption were 1.5 decades off, mostly too high, which only just passes, but is no better than guessing one value for all. The 16 free-energy barriers to a first reaction on metals were 26% off, mostly too low, which misses (rev-vdW-DF2 was 26% off, mostly too low, and misses). The 14 free-energy barriers to a layer's decomposition on metals were 51% off, mostly too high, which misses, and is no better than guessing one value for all (rev-vdW-DF2 was 50% off, and misses). The worst was four times too high, in a perfect layer that left its fragments no free site, and 3 more layers gave no value. The 10 chances that a precursor reacts at a collision were 4.2 decades off, too high in 8, which misses, and is no better than guessing one value for all (rev-vdW-DF2 was 4.0 decades off, too high in 8, and misses). About half of those references are our estimates from the dose that saturates a face, whereas the calculation is for its best site. The 12 chances that H₂ or CH₄ reacts at a collision with a metal were 1.6 decades off, too high in 12, which passes (rev-vdW-DF2 was 1.0 decades off, too high in 10, and passes). The 43 full layers' densities were 27% off, which misses. On metals the outcome was right for 42 of 43 molecules that react on heating, and 18 of 27 that leave whole, which misses. Another 5 of its slowest cases hadn't ended. No rate was checked for a precursor of Mo, Ru or Hf, on a native oxide, or for any precursor on a layer.", "definitions": "Energies are electronic ones, in eV, with no zero-point term. A binding energy, a top and a reaction energy count from the surface and the molecule apart, and are negative where they lie lower. A reaction's top is its highest saddle, or what stands in for one, and its products may lie higher still. Its barrier is that top above the whole molecule's bound state, as it's given. No barrier was searched between that state and the gas or a path's start, so the desorption barrier is taken as the binding's size. A reaction's values are those of the site where its path was followed, and its product may lie lower at another. A table of the fastest reaction's rates takes each method's own fastest at each temperature. But on a layer each reaction's way in from the gas was followed too, and gives the top where it's the harder step. A layer's loss counts from the intact layer, with any co-reactant apart. It's that of one of the better-held molecules, so a weaker one may go sooner, and the last ones later. A method that has no value for it is given r²SCAN+rVV10's in the fates. Those and the uptakes are a freshly dosed layer's, before any co-reactant. A star marks what is bound to the surface, and ·H a molecule or ligand that has taken up a hydrogen.", "rates": {"about": "Rates are by transition-state theory, from each named method's energies on r²SCAN+rVV10's structures, with a value for each temperature. The spread is the range of the methods' logarithms. rev-vdW-DF2 and optB88-vdW are close kin, so their agreement shows little. Gases are ideal, with their translation, rigid rotation, symmetry number and spin. Calculated vibrations are r²SCAN+rVV10's harmonic ones, of the whole molecule and of the surface's light atoms that it engages. A small imaginary one counts as real, and any under 50 cm⁻¹ is raised to that. Estimated vibrations come from a rule of ours, which turns a gas's rigid motions into soft vibrations and is fitted to calculated ones, so their prefactors are only typical ones. On 919 calculated states, most of them outside that fit, it misses the free energy's thermal part by 12% on average (about 13-fold in a rate at 280 °C), and by far more with bulky ligands, so it's shifted to match a like calculated state where there is one. For a bulky precursor that is bonded or reacting on an insulator's layer, that shift instead comes from fits of ours to how tightly its structure is held, made on about 4,000 calculated states. With each face left out in turn, they miss those states' thermal part by 5% on average (about threefold in a rate at 250 °C). They're less sure in the most crowded states, and at a top that is no saddle. On a conductor's layer the same fits are used, and are less sure, since they were made on insulators. They're corrected there by half of their mean miss on the clean face, for that precursor or else for others. Every site is taken to cover 0.2 nm², to match the calculated one, to ignore its neighbours and to trap each molecule that strikes it while it's empty. Desorption follows from that by detailed balance. “At once” marks a constant over kT/h, about 10¹³ s⁻¹, where this theory fails and no spread is given. A reaction's rate is how fast an unreacted site is converted for good, if that were its only reaction. A product can fall back until its by-product leaves, or until a further step uses it up, which is assumed to take a second. Only the time that a site spends unreacted is counted, so a rate can exceed that step's. A reaction with no barrier, whose product lies below the bound molecule, is taken straight from the gas, with no wait as that molecule, so its rate is an upper limit. A layer's group that leaves as a molecule counts as lost only once it's in the gas. An H atom that splits off an arriving molecule on a metal is assumed not to return. The rate includes the wait for a molecule, so it can't exceed the collisions, and methods that all reach that limit may still differ on the barrier. Tunnelling, other conformers and a weakly bound molecule's free gliding are left out, so the spread isn't the whole error. These are single steps on an ideal face, and not rates of growth.", "celsius": [150, 250, 350], "pressures_Pa": {"precursor": 10, "inhibitor": 100, "co-reactant": 100}}, "surfaces": {"W(110)": {"is": "bare W(110)", "work_function_eV": {"r²SCAN+rVV10": 4.99}}, "ZrO₂": {"is": "hydroxylated monoclinic ZrO₂(-111), with 4.5 bridging OH per nm²", "note": "Every OH bridges two Zr, whereas half of those on the like face of HfO₂ are terminal, so the two differ in their sites as well as their cation.", "slab's_band_edges_from_the_vacuum_eV": {"r²SCAN+rVV10": {"highest_filled": -6.52, "lowest_empty": -2.09}, "HSE06-D3(BJ)": {"highest_filled": -7.22, "lowest_empty": -1.67}}}}, "precursor_on_the_clean_surfaces": {"W(110)": {"cell": "1.13 nm², 64 atoms before the gas, 3×3 k-points and 510 eV", "whole_molecule": {"held_by": "3 bonds between its Hf and the face's W and 3 bonds between its N and the face's W", "shortest_distances_Å": {"its Hf to the face's W": 2.97, "its N to the face's W": 2.3}, "its_most_stretched_bond": "Hf–N, by 7%", "bader_charge_of_the_bound_molecule_e": -0.37, "binding_energy_eV": {"r²SCAN+rVV10": -4.02, "rev-vdW-DF2": -3.41, "optB88-vdW": -3.36, "spread": "0.66 eV (16%)"}, "vibrations": "calculated", "desorption": {"log10_prefactor_per_second_at_250_C": 23.8, "log10_rate_constant_per_second": {"r²SCAN+rVV10": [-23.7, -14.6, -8.5], "rev-vdW-DF2": [-16.6, -8.8, -3.6], "optB88-vdW": [-15.9, -8.3, -3.2], "spread": [7.8, 6.3, 5.3]}}}, "fastest_reaction_by_r²SCAN+rVV10_at_250_C": {"equation": "Hf(NMe₂)₄ → C₈H₂₃HfN₄* + H*, by C–H scission", "sort": "scission of one of its C–H bonds", "lengths_at_its_top_Å": {"C–H, parting": 1.48}, "bader_charge_of_the_gas's_atoms_at_its_end_e": -1.24, "vibrations": "calculated", "log10_prefactor_per_second_at_250_C": 13.2}, "other_reactions": [{"equation": "Hf(NMe₂)₄ → Hf(NMe₂)₃* + NMe₂*", "doubts": ["Some of these results are doubtful; see the notes after them."], "notes_on_the_results": {"doubts": ["At 250 °C its product mostly falls back.", "One of its bonds parts where no saddle was located, so its saddle is that of another stage."]}}]}, "ZrO₂": {"cell": "1.33 nm², 126 atoms before the gas, 1×1 k-points and 540 eV", "doubts": ["Some of these results are doubtful; see the notes after them."], "whole_molecule": {"held_by": "2 bonds between its Hf and the face's O, 2 bonds between its N and the face's Zr and 1 hydrogen bond between its N and the face's H", "shortest_distances_Å": {"its Hf to the face's O": 2.16, "its N to the face's Zr": 2.42, "its N to the face's H": 1.93}, "its_most_stretched_bond": "Hf–N, by 14%", "bader_charge_of_the_bound_molecule_e": 0.07, "binding_energy_eV": {"r²SCAN+rVV10": -2.99, "rev-vdW-DF2": -2.35, "optB88-vdW": -2.74, "HSE06-D3(BJ)": -3.18, "ωB97M-V": -3.26, "spread": "0.91 eV (30%)"}, "vibrations": "calculated", "desorption": {"log10_prefactor_per_second_at_250_C": 25.3, "log10_rate_constant_per_second": {"r²SCAN+rVV10": [-8.6, -2.1, 2.3], "rev-vdW-DF2": [-1.0, 4.0, 7.4], "optB88-vdW": [-5.6, 0.3, 4.3], "HSE06-D3(BJ)": [-10.9, -3.9, 0.7], "ωB97M-V": [-11.8, -4.7, 0.1], "spread": [10.8, 8.7, 7.3]}}}, "fastest_reaction_by_r²SCAN+rVV10_at_250_C": {"equation": "O–H* + Hf(NMe₂)₄ → O–Hf(NMe₂)₃* + HNMe₂", "doubts": ["Its top is the highest structure on the lowest way through all that DFT's search calculated, and may be no true saddle.", "Some of these results are doubtful; see the notes after them."], "sort": "exchange of its NMe₂ with the face's O–H", "lengths_at_its_top_Å": {"O–H, parting": 1.19, "H–N, forming": 1.36, "Hf–O, forming": 2.13}, "reaction_energy_with_the_by_product_in_the_gas_eV": {"r²SCAN+rVV10": -3.19, "rev-vdW-DF2": -2.72, "optB88-vdW": -2.97, "HSE06-D3(BJ)": -3.5, "ωB97M-V": -3.37, "spread": "0.78 eV (24%)"}, "desorption_barrier_of_the_by_product_eV": {"r²SCAN+rVV10": 0.72, "rev-vdW-DF2": 0.64, "optB88-vdW": 0.77, "HSE06-D3(BJ)": 0.72, "ωB97M-V": 0.7, "spread": "0.13 eV (18%)"}, "vibrations": "calculated", "log10_prefactor_per_second_at_250_C": 12.8, "notes_on_the_results": {"doubts": ["An approximate top stands in for its transition state, so its rate is rough."]}}, "other_reactions": [{"equation": "Hf(NMe₂)₄ → Hf(NMe₂)₃* + NMe₂*", "notes_on_the_results": {"doubts": ["At 250 °C its product mostly falls back."]}}], "notes_on_the_results": {"doubts": ["The face has rearranged under the bound molecule, in that 1 of its Zr–O bonds parted. The binding includes that, and no barrier to it was searched for."]}}}, "inhibitor_on_the_clean_surfaces": {"W(110)": {"cell": "1.13 nm², 64 atoms before the gas, 3×3 k-points and 540 eV", "whole_molecule": {"held_by": "1 bond between its O and the face's W", "shortest_distances_Å": {"its O to the face's W": 2.05}, "its_most_stretched_bond": "O–H, by 4%", "bader_charge_of_the_bound_molecule_e": -0.1, "binding_energy_eV": {"r²SCAN+rVV10": -2.02, "rev-vdW-DF2": -1.74, "optB88-vdW": -1.84, "spread": "0.28 eV (14%)"}, "vibrations": "calculated", "desorption": {"log10_prefactor_per_second_at_250_C": 19.5, "log10_rate_constant_per_second": {"r²SCAN+rVV10": [-4.1, 0.4, 3.4], "rev-vdW-DF2": [-0.9, 3.0, 5.6], "optB88-vdW": [-2.0, 2.1, 4.9], "spread": [3.2, 2.6, 2.2]}}}, "fastest_reaction_by_r²SCAN+rVV10_at_250_C": {"equation": "BuPO₃H₂ → O₂P(OH)Bu* + H*, by O–H scission", "doubts": ["Some of these results are doubtful; see the notes after them."], "sort": "scission of its O–H bond", "lengths_at_its_top_Å": {"O–H, parting": 1.14}, "bader_charge_of_the_gas's_atoms_at_its_end_e": -1.26, "vibrations": "calculated", "notes_on_the_results": {"doubts": ["Its reaction energy is that of a lower form of the product, to which no way was calculated."]}}, "other_reactions": [{"equation": "BuPO₃H₂ → C₄H₁₀O₃P* + H*, by C–H scission", "doubts": ["Some of these results are doubtful; see the notes after them."], "notes_on_the_results": {"doubts": ["Its reaction energy is that of a lower form of the product, to which no way was calculated."]}}]}, "ZrO₂": {"cell": "1.33 nm², 126 atoms before the gas, 1×1 k-points and 540 eV", "doubts": ["Some of these results are doubtful; see the notes after them."], "whole_molecule": {"held_by": "1 bond between its O and the face's Zr and 2 hydrogen bonds between its H and the face's O", "shortest_distances_Å": {"its O to the face's Zr": 2.14, "its H to the face's O": 1.39}, "its_most_stretched_bond": "O–H, by 12%", "bader_charge_of_the_bound_molecule_e": -0.06, "binding_energy_eV": {"r²SCAN+rVV10": -2.47, "rev-vdW-DF2": -2.23, "optB88-vdW": -2.44, "HSE06-D3(BJ)": -2.69, "ωB97M-V": -2.45, "spread": "0.46 eV (19%)"}, "vibrations": "calculated", "desorption": {"log10_prefactor_per_second_at_250_C": 20.4, "log10_rate_constant_per_second": {"r²SCAN+rVV10": [-8.8, -3.2, 0.6], "rev-vdW-DF2": [-5.9, -0.9, 2.5], "optB88-vdW": [-8.4, -2.9, 0.9], "HSE06-D3(BJ)": [-11.5, -5.4, -1.2], "ωB97M-V": [-8.5, -3.0, 0.8], "spread": [5.6, 4.5, 3.7]}}}, "fastest_reaction_by_r²SCAN+rVV10_at_250_C": {"equation": "OH* + BuPO₃H₂ → O₂P(OH)Bu* + H₂O", "doubts": ["Some of these results are doubtful; see the notes after them."], "sort": "condensation of its O–H with the face's O–H group", "reaction_energy_with_the_by_product_in_the_gas_eV": {"r²SCAN+rVV10": -1.51, "rev-vdW-DF2": -1.35, "optB88-vdW": -1.53, "HSE06-D3(BJ)": -1.77, "ωB97M-V": -1.6, "spread": "0.42 eV (28%)"}, "the_same_with_the_product_settled_to_a_lower_form_which_the_rates_do_not_use_eV": {"r²SCAN+rVV10": -1.85, "rev-vdW-DF2": -1.64, "optB88-vdW": -1.81, "HSE06-D3(BJ)": -2.11, "ωB97M-V": -1.98, "spread": "0.47 eV (25%)"}, "desorption_barrier_of_the_by_product_eV": {"r²SCAN+rVV10": 1.4, "rev-vdW-DF2": 1.22, "optB88-vdW": 1.26, "HSE06-D3(BJ)": 1.32, "ωB97M-V": 1.37, "spread": "0.18 eV (13%)"}, "vibrations": "calculated and estimated", "notes_on_the_results": {"doubts": ["No barrier was found on the path to its product, so its rate is an upper limit."]}}, "other_reactions": [{"equation": "BuPO₃H₂ → O₂P(OH)Bu* + H*, by O–H scission", "doubts": ["Some of these results are doubtful; see the notes after them."], "notes_on_the_results": {"doubts": ["At 250 °C its product mostly falls back.", "Another proposed path, which might be lower, came to nothing in DFT.", "Its product is only a shoulder just past the saddle, and no settled form of it was found."]}}], "notes_on_the_results": {"doubts": ["The face has rearranged under the bound molecule, in that 1 of its Zr–O bonds parted. The binding includes that, and no barrier to it was searched for."]}}}, "inhibitor_layers": {"W(110)": {"form": "a layer of PC₄H₁₀O₃ from BuPO₃H₂, held by O–W bonds (BuPO₃H₂ → PC₄H₁₀O₃* + ½ H₂)", "doubts": ["Some of these results are doubtful; see the notes after them."], "molecules_in_the_cell": 8, "molecules_per_nm2": 5.4, "height_Å": 8.8, "bonds_to_the_face": {"O–W": {"for_each_molecule": 2.2, "mean_Å": 2.17}}, "share_of_the_face_hidden_from_above": 1.0, "widest_opening_from_above_Å": 0.1, "widest_opening_with_one_missing_Å": 0.1, "loss_by_heat": {"equation": "PC₄H₁₁O₃* → PC₄H₁₀O₂* + HO*", "doubts": ["An acid's layer on a metal may also decompose by C–H scission, which wasn't searched, and so may go far sooner than this.", "Some of these results are doubtful; see the notes after them."], "vibrations": "estimated", "log10_rate_of_crossing_its_top_per_molecule_per_second": {"rev-vdW-DF2": [6.7, 8.0, 8.9], "optB88-vdW": [5.6, 7.1, 8.1]}, "notes_on_the_results": {"doubts": ["By r²SCAN+rVV10 at 250 °C its product mostly falls back, so its rate of crossing is an upper limit on its decomposing by this path.", "Its top has no imaginary vibration among the atoms that were moved, so it's very flat, or needs more of the face to move.", "In PC₄H₁₁O₃* → PC₄H₁₀O₂* + HO* nothing was followed to the gas. Its products lie where the path ended, which may be far above their lowest places. So the molecule may decompose nearly as fast as it crosses that top."]}}, "loss_by_H₂O": {"equation": "C₄H₁₀O₃P* + H₂O → BuPO₃H₂ + OH*", "doubts": ["Some of these results are doubtful; see the notes after them."], "note": "In r²SCAN+rVV10 its top is crossed far faster than this, and the rate is set by the escape of what leaves.", "reaction_energy_with_the_by_product_in_the_gas_eV": {"r²SCAN+rVV10": 2.02, "rev-vdW-DF2": 1.66, "optB88-vdW": 1.89, "spread": "0.36 eV (18%)"}, "vibrations": "calculated", "log10_rate_per_molecule_per_second": {"r²SCAN+rVV10": [-13.1, -8.5, -5.4], "rev-vdW-DF2": [-8.8, -5.9, -4.6], "optB88-vdW": [-11.6, -7.3, -4.7], "spread": [4.3, 2.6, 0.8]}, "notes_on_the_results": {"doubts": ["Bonds other than its own changed too, and the energies include that.", "The layer is crowded, in that its weakest molecule gains 0.5 eV less than a lone one in r²SCAN+rVV10. Any one molecule's loss can relieve that, so a fast loss may only thin the layer.", "At the end of the path of C₄H₁₀O₃P* + H₂O → BuPO₃H₂ + OH*, what should leave has given a proton back to the co-reactant. So that state isn't the equation's products, and no energy is given for those on the surface."]}}, "notes_on_the_results": {"doubts": ["The program warned of the cell with 8 molecules (density in vacuum).", "The program warned of the cell with 9 molecules (density in vacuum)."]}}, "ZrO₂": {"form": "a layer of PC₄H₁₀O₃ from BuPO₃H₂, held by O–Zr bonds, in place of some of the face's OH (BuPO₃H₂ + OH* → PC₄H₁₀O₃* + H₂O)", "height_Å": 6.8, "bonds_to_the_face": {"O–Zr": {"for_each_molecule": 2.5, "mean_Å": 2.25}, "P–Zr": {"for_each_molecule": 0.2, "mean_Å": 2.89}}, "hydrogen_bonds": {"the face's O–H to its O": {"for_each_molecule": 0.2, "mean_Å": 2.28}}, "share_of_the_face_hidden_from_above": 0.98, "widest_opening_from_above_Å": 0.8, "widest_opening_with_one_missing_Å": 1.2, "face's_protons_left_in_the_cell": {"O–H": 1}, "loss_by_H₂O": {"equation": "C₄H₁₀O₃P* + H₂O → BuPO₃H₂ + OH*", "doubts": ["Some of these results are doubtful; see the notes after them."], "note": "In r²SCAN+rVV10 its top is crossed far faster than this, and the rate is set by the escape of what leaves.", "reaction_energy_with_the_by_product_adsorbed_eV": {"rev-vdW-DF2": 0.35, "HSE06-D3(BJ)": 0.46, "ωB97M-V": 0.44}, "reaction_energy_with_the_by_product_in_the_gas_eV": {"r²SCAN+rVV10": 1.9, "rev-vdW-DF2": 1.66, "optB88-vdW": 1.95, "HSE06-D3(BJ)": 2.12, "ωB97M-V": 2.06, "spread": "0.46 eV (24%)"}, "vibrations": "calculated", "log10_rate_per_molecule_per_second": {"rev-vdW-DF2": [-9.0, -5.3, -2.7], "optB88-vdW": [-12.5, -8.0, -5.0], "HSE06-D3(BJ)": [-14.5, -9.7, -6.4], "ωB97M-V": [-13.8, -9.1, -5.9]}, "notes_on_the_results": {"doubts": ["A stretch of its way has no located saddle, and a higher one may lie there."]}}}}, "precursor_on_a_full_layer": {"W(110)": {"note": "These take the layer as given, though r²SCAN+rVV10 doesn't show it to stay at 150 or 250 or 350 °C.", "cell": "1.48 nm², with 228 atoms in the slab and its layer, 2×2 k-points and a cutoff of 540 eV", "whole_molecule": {"held_by": "no bond or hydrogen bond, going by distances", "shortest_distances_Å": {"its Hf to an inhibitor's H": 3.14}, "height_of_its_Hf_above_the_undisturbed_layer's_highest_heavy_atom_Å": 3.0, "bader_charge_of_the_bound_molecule_e": 0.02, "binding_energy_eV": {"r²SCAN+rVV10": -0.69, "rev-vdW-DF2": -0.64, "optB88-vdW": -0.97, "spread": "0.33 eV (48%)"}, "vibrations": "estimated", "desorption": {"log10_rate_constant_per_second": {"r²SCAN+rVV10": [12.2, "at once", "at once"], "rev-vdW-DF2": [12.8, "at once", "at once"], "optB88-vdW": [8.8, 10.8, 12.1], "spread": [4.0, null, null]}}}}, "ZrO₂": {"cell": "1.33 nm², with 222 atoms in the slab and its layer, 1×1 k-points and a cutoff of 540 eV", "not_searched": ["The clean face's reaction Hf(NMe₂)₄ → Hf(NMe₂)₃* + NMe₂* wasn't searched here."], "whole_molecule": {"held_by": "no bond or hydrogen bond, going by distances", "shortest_distances_Å": {"its H to an inhibitor's H": 2.1}, "height_of_its_Hf_above_the_undisturbed_layer's_highest_heavy_atom_Å": 1.8, "bader_charge_of_the_bound_molecule_e": 0.02, "binding_energy_eV": {"r²SCAN+rVV10": -0.77, "rev-vdW-DF2": -0.63, "optB88-vdW": -1.0, "HSE06-D3(BJ)": -0.74, "spread": "0.37 eV (48%)"}, "vibrations": "estimated", "desorption": {"log10_prefactor_per_second_at_250_C": 19.1, "log10_rate_constant_per_second": {"r²SCAN+rVV10": [11.3, 12.8, "at once"], "rev-vdW-DF2": [12.9, "at once", "at once"], "optB88-vdW": [8.5, 10.6, 11.9], "HSE06-D3(BJ)": [11.6, "at once", "at once"], "spread": [4.4, null, null]}}}, "notes_on_the_results": {"doubts": ["The search met a form of the layer that lies 0.27 eV below the one that it was given, and its energies count from that."]}}}, "precursor_on_a_layer_with_one_molecule_missing": {"ZrO₂": {"cell": "1.33 nm², with 206 atoms in the slab and its layer, 1×1 k-points and a cutoff of 540 eV", "not_searched": ["The clean face's reaction Hf(NMe₂)₄ → Hf(NMe₂)₃* + NMe₂* wasn't searched here."], "whole_molecule": {"held_by": "no bond or hydrogen bond, going by distances", "shortest_distances_Å": {"its Hf to an inhibitor's H": 3.08}, "height_of_its_Hf_above_the_undisturbed_layer's_highest_heavy_atom_Å": 1.7, "bader_charge_of_the_bound_molecule_e": 0.02, "binding_energy_eV": {"r²SCAN+rVV10": -0.83, "rev-vdW-DF2": -0.79, "optB88-vdW": -1.15, "HSE06-D3(BJ)": -0.9, "ωB97M-V": -0.92, "spread": "0.36 eV (43%)"}, "vibrations": "estimated", "desorption": {"log10_prefactor_per_second_at_250_C": 19.1, "log10_rate_constant_per_second": {"r²SCAN+rVV10": [10.5, 12.1, "at once"], "rev-vdW-DF2": [11.1, 12.6, "at once"], "optB88-vdW": [6.7, 9.1, 10.7], "HSE06-D3(BJ)": [9.7, 11.5, 12.7], "ωB97M-V": [9.5, 11.4, 12.6], "spread": [4.4, 3.5, null]}}}, "other_reactions": [{"equation": "O–H* + Hf(NMe₂)₄ → O–Hf(NMe₂)₃* + HNMe₂", "doubts": ["Some of these results are doubtful; see the notes after them."], "notes_on_the_results": {"doubts": ["In the learned potential its products didn't keep the equation's bonds while they lay together on the surface, so only their energy apart is given.", "The search met a form of the layer that lies 0.74 eV below the one that it was given, and its energies count from that.", "Other bonds changed too, or an inhibitor was pushed up, and the energies include that."]}}], "notes_on_the_results": {"doubts": ["The search met a form of the layer that lies 0.83 eV below the one that it was given, and its energies count from that."]}}}, "comparison": {"about": "These are calculated steps on ideal slabs, and no forecast of whether or where a film grows, even where the methods agree. A rule that we built on such steps called 22 of 50 published cases of selective deposition rightly (44%), where always saying “no selectivity” gets 25. What follows comes from the same states as the rates above. The precursor's uptake is how often an empty site gains it for at least a second. Where the bound molecule stays that long, every collision is assumed to count, less any that a calculated saddle before that state turns back. Otherwise it's the collisions times the chance of its likeliest reaction that leaves its central atom there. It has a range where a product can fall back or carry that atom off, or where the whole molecule, if it ignored its neighbours, would fill most sites but leaves within a second, as the further step that uses that state up takes a second or no time. Where r²SCAN+rVV10 has a by-product leave within that second, its calculated exit is the further step, and gives no range. By our own criterion the inhibitor stays where a lone molecule takes the layer's form within 100 s at 100 Pa, and then can't return to the gas within a second. A form that loses an H to a metal, or an acidic one to a bare metallic nitride's N or a metal's adsorbed O (whose hop to the metal is assumed), stays instead unless it's over 0.2 eV uphill in free energy, with that H adsorbed or gone as H₂ at 0.1 Pa, and always where we lack the H's energy. The layer is then taken to be complete, unless heat removes one of its molecules, or takes one over the top of a scission on a metal (other than a β hydrogen's), within a second, which may only thin it, and the precursor then has no rate. Nor has it where a form that wouldn't last crosses such a top, or loses one of two fragments other than H, sooner than it returns to the gas. Otherwise, where no form stays the surface is taken to be clean, though a few molecules may still break there, and where only another form does, whose layer wasn't calculated, the precursor has no rate. A layer is full by our own cut-off on what a further molecule gains, and a missing molecule's site is as it was before the inhibitor came. Further bonds, cross-links and reactions of a molecule's leftover ligands are left out, and only a few sorts of loss were searched. A form that has given off a by-product is assumed not to return, though on a hydroxylated oxide it might, by taking a neighbouring OH's proton.", "the_inhibitor's_fate": {"W(110)": {"note": "These leave out a possible way of decomposing, which wasn't searched.", "r²SCAN+rVV10": ["thins or decomposes", "thins or decomposes", "thins or decomposes"], "rev-vdW-DF2": ["thins or decomposes", "thins or decomposes", "thins or decomposes"], "optB88-vdW": ["thins or decomposes", "thins or decomposes", "thins or decomposes"]}, "ZrO₂": {"note": "These leave out its decomposition, which has no calculated rate.", "r²SCAN+rVV10": ["stays", "stays unless it decomposes", "stays unless it decomposes"], "rev-vdW-DF2": ["stays", "stays unless it decomposes", "stays unless it decomposes"], "optB88-vdW": ["stays", "stays", "stays unless it decomposes"], "HSE06-D3(BJ)": ["stays", "stays", "stays unless it decomposes"], "ωB97M-V": ["stays", "stays", "stays unless it decomposes"]}}, "log10_of_the_precursor's_uptake_on_W(110)_over_that_on_ZrO₂": {"without the inhibitor": {"r²SCAN+rVV10": [0.0, 0.0, 0.0], "rev-vdW-DF2": [0.0, 0.0, 0.0], "optB88-vdW": [0.0, 0.0, 0.0], "spread": [0.0, 0.0, 0.0]}}, "at_250_C": {"without the inhibitor": "By r²SCAN+rVV10, on W(110) the precursor binds by 4.0 eV and stays, and is assumed to be taken up at every collision, which is an upper limit, as any barrier on its way in is left out. On ZrO₂ the precursor binds by 3.0 eV and stays, and is assumed to be taken up at every collision, which is an upper limit, as any barrier on its way in is left out. On ZrO₂ the face has to rearrange to reach its bound state. Its calculated uptake is within tenfold on the two by all 3 methods. It's over 1 s⁻¹ on both by all 3 methods."}}, "run_times": {"about": "Measured hours of all the calculations that this pair draws on, most of which other records share. A card is a GPU.", "programs": ["dft", "dft", "PET-MAD-S 1.6.0", "dft-python", "simple-dftd3 1.7"], "r²SCAN+rVV10": {"core_hours": 2298.77}, "rev-vdW-DF2": {"core_hours": 246.82}, "optB88-vdW": {"core_hours": 258.05}, "HSE06-D3(BJ)": {"core_hours": 133.79, "card_hours": 0.16}, "ωB97M-V": {"core_hours": 504.38, "card_hours": 0.39}, "searches, and other runs": {"core_hours": 1508.68, "card_hours": 0.32}}}